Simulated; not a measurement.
{"formula": "SrGaCmO4", "space_group": "I4mm", "property": "relaxed structure and formation energy", "method": {"name": "r²SCAN", "program": "dft", "known_error": "On compounds of Pa to Cm in our tests, with or without rVV10, it missed over 50 measured formation enthalpies by 0.07 to 0.08 eV per atom and 147 volumes by 2.2% on average."}, "notes": ["DFT took every step of the relaxation. No distortion of lower symmetry was looked for, except any that an order of spins or orbitals brings, so the crystal may be unstable against one.", "The values with spin–orbit coupling rest on a further run, with no atom moved and the spins started along c. All the others leave it out. With Pa to Cm we haven't tested the coupling's effect on the formation energy against measurement, and it can differ much between functionals and between programs.", "The hull is built from a list of measured and predicted phases of these elements, in the same method. Most of those were relaxed by a learned potential and then loosely by DFT, which in a few left the potential's cell as it was.", "In our tests the cohesive energies of Th to Cm missed by up to 1 eV per atom.", "The density takes Cm's mass number as 247.", "A label such as O1 counts that element's sites, in the structure's order.", "Our list of phases has no other structure of this formula, so none was compared.", "Nearly all the compounds of Cm from which the hull is built are copies of like elements' compounds, so a missing competing phase is likelier than usual.", "Curium has no stable isotope, so this crystal is radioactive.", "Its gap is called direct or indirect in the zone of the magnetic cell, which is twice as large as the crystal's primitive cell and folds its bands.", "The gap in r²SCAN is typically 20 to 30% too narrow, by our tests.", "With spin–orbit coupling a gap in r²SCAN is usually too narrow, so it needn't be nearer the real one than the gap without.", "r²SCAN can choose the wrong magnetic order, or give one to a crystal that really has none."], "values": {"formation_energy_eV_per_atom": -2.892, "energy_above_hull_meV_per_atom": 27, "cohesive_energy_eV_per_atom": 5.72, "band_gap_eV": 3.66, "gap_is_direct": false, "least_direct_gap_eV": 3.7, "density_g_per_cm3": 8.62, "volume_Å3_per_atom": 12.9, "magnetic_order": "antiferromagnetic", "kind_of_order_is_decided_in_this_method": true, "net_moment_μB_per_formula_unit": 0.0, "formation_energy_with_spin_orbit_eV_per_atom": -2.879, "band_gap_with_spin_orbit_eV": 3.36, "dimensions_of_bonding": 3, "is_polar": true, "nearest_neighbours_Å": {"Ga–O": 1.92, "Cm–O": 2.34, "Sr–O": 2.38}, "neighbours": {"Sr": "9 O (1 at 2.38, 4 at 2.68 and 4 at 2.72 Å)", "Ga": "6 O (4 at 1.92, 1 at 2.05 and 1 at 2.10 Å) [GaO₆ octahedron, angles 85 to 95°]", "Cm": "9 O (1 at 2.34, 4 at 2.52 and 4 at 2.72 Å)", "O1": "1 Ga at 2.10 Å, 1 Sr at 2.38 Å and 4 Cm at 2.72 Å", "O2": "1 Ga at 2.05 Å, 1 Cm at 2.34 Å and 4 Sr at 2.72 Å", "O3": "2 Ga at 1.92 Å (170° apart), 2 Cm at 2.52 Å and 2 Sr at 2.68 Å"}, "shortest_distances_of_other_pairs_Å": {"Sr–Ga": 3.2, "Ga–Cm": 3.25, "Sr–Cm": 3.52, "Sr–Sr": 3.82, "Ga–Ga": 3.82, "Cm–Cm": 3.82}, "lowest_mixture_of_other_formulas": [{"formula": "Sr2Ga2O5", "space_group": "Pbca", "share_of_atoms": 0.643, "formation_energy_eV_per_atom": -2.596, "structure_is_from": "the Materials Project"}, {"formula": "Cm2O3", "space_group": "Ia-3", "share_of_atoms": 0.357, "formation_energy_eV_per_atom": -3.499, "structure_is_by_analogy": true}], "energy_above_that_mixture_meV_per_atom": 27}, "structure": {"cell": {"a": 3.818, "c": 12.386}, "sites": [["Sr", "2a", 0, 0, 0], ["Ga", "2a", 0, 0, 0.3615], ["Cm", "2a", 0, 0, 0.716], ["O", "2a", 0, 0, 0.1919], ["O", "2a", 0, 0, 0.5269], ["O", "4b", 0, 0.5, 0.3484]], "relaxed_in": "r²SCAN", "before_relaxation": {"source": "a guess, made by putting other elements into another crystal's structure, with its cell estimated from like compounds, by learned potentials and a fit to DFT's volumes", "space_group": "I4mm", "cell": {"a": 3.816, "c": 12.402}, "sites": [["Sr", "2a", 0, 0, 0], ["Ga", "2a", 0, 0, 0.3615], ["Cm", "2a", 0, 0, 0.7164], ["O", "2a", 0, 0, 0.1912], ["O", "2a", 0, 0, 0.5275], ["O", "4b", 0, 0.5, 0.3483]]}}, "notes_on_the_results": {"notes": ["Through its 9 O, Sr shares faces with 4 Sr, 4 Ga and 1 Cm, edges with 4 Cm, and corners with 4 Sr, 1 Ga and 4 Cm. Through its 6 O, Ga shares faces with 4 Sr and 4 Cm, and corners with 1 Sr, 4 Ga (Ga–O–Ga 170°) and 1 Cm. Through its 9 O, Cm shares faces with 1 Sr, 4 Ga and 4 Cm, edges with 4 Sr, and corners with 4 Sr, 1 Ga and 4 Cm.", "The formation energy is relative to fcc Sr (ferromagnetic in r²SCAN, unlike the real metal; the moments lower that metal by about 8 meV per Sr atom), α-Ga, antiferromagnetic distorted double hcp Cm and O₂ molecules.", "The relaxed crystal is itself among the listed phases, one built by analogy with a form of SrNdGaO₄."]}, "run_times": {"relaxation_and_ground_state": ["r²SCAN single point, 8 runs (spin-polarised): from 12 s (7 atoms, 64 k-points, light settings) to 54 s (7 atoms, 400 k-points) on 4 vCPUs (Intel Xeon), summing to 2.9 min.", "r²SCAN single point (14 atoms, 200 k-points, spin-polarised): 15 s on 16 vCPUs (Intel Xeon).", "r²SCAN relaxation (7 atoms, 100 k-points, spin-polarised, 8 steps): 97 s on 4 vCPUs (Intel Xeon).", "r²SCAN single point with band energies, 2 runs (14 atoms, 200 k-points, spin-polarised): 21 s (bands at 12 k-points) and 43 s (bands at 63 k-points) on 16 vCPUs (Intel Xeon).", "r²SCAN single point with band energies (14 atoms, 36 k-points, bands at 11 k-points, spin-polarised): 39 s on 4 vCPUs (Intel Xeon).", "r²SCAN+SOC single point with band energies, 2 runs (14 atoms, 36 k-points): 57 s (bands at 11 k-points) and 4.7 min (with a search for the band edges over many further k-points) on 16 vCPUs (Intel Xeon).", "Together these used 2.2 vCPU-hours."]}}